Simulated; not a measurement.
{"formula": "Ga2SnTe", "space_group": "I-42d", "property": "Seebeck coefficient against doping and temperature", "of": {"carriers": "electrons"}, "method": {"name": "Boltzmann equation at a constant relaxation time, on r²SCAN's bands with spin–orbit coupling and without rVV10", "program": "The DFT code and BoltzTraP2 26.3.1", "known_error": "In our tests on 18 doped crystals with gaps under 1 eV in r²SCAN, it missed 76 measured coefficients by 24 μV/K in the median, and nine in ten by under 100."}, "notes": ["BoltzTraP2 interpolated the bands from 148 k-points that symmetry leaves distinct, and misses further points near the edges by about 4 meV.", "The undoped values hang on the gap, and the coefficient above all on the assumption that electrons and holes have the same relaxation time. At 300 K they hold only for a perfect crystal, since a real one's defects can outnumber so few carriers.", "Each mass is that of one parabolic band with as many electrons and the same conductivity or Seebeck coefficient. Those are of the electrons alone, and count the undoped crystal's own among them.", "The values without an axis are for grains of all orientations side by side.", "While one sign of carrier conducts, the coefficient depends on how the relaxation time changes with energy, and not on its length. The second set of values has scattering in proportion to the density of states, which in doped crystals missed measurements by more, nearly always falling short, and sometimes had the wrong sign.", "Doping only moves the Fermi level in the static crystal's bands, which is crude at 10²¹ per cm³. Phonon drag and polarons are left out, and whether the crystal can be so doped or so heated isn't calculated.", "The remaining notes are on the crystal's structure and ground state.", "The ground state's two gaps alone don't show whether spin–orbit coupling has inverted the bands.", "With spin–orbit coupling a gap in r²SCAN+rVV10 is usually too narrow, unless the bands are inverted, so it needn't be nearer the real one than the gap without."], "caution": "Some of these results are doubtful; see the notes after them.", "structure": {"cell": {"a": 6.16, "c": 12.425}, "sites": [["Ga", "8d", 0.2319, 0.25, 0.125], ["Sn", "4a", 0, 0, 0], ["Te", "4b", 0, 0, 0.5]], "relaxed_in": "r²SCAN+rVV10", "starting_structure": "a calculated one from the Alexandria database"}, "values": {"net_doping_per_cm3": [1e+18, 1e+19, 1e+20, 1e+21], "seebeck_coefficient_microvolt_per_K": {"300 K": [-85, -88, -86, null], "600 K": [-200, -186, -148, null], "900 K": [-205, -268, -194, null]}, "seebeck_coefficient_with_scattering_by_density_of_states_microvolt_per_K": {"300 K": [-22, 58, -3, null], "600 K": [-81, 18, 52, null], "900 K": [-101, -34, 50, null]}, "seebeck_coefficient_by_axis_microvolt_per_K": {"a": {"300 K": [-86, -87, -86, null], "600 K": [-199, -186, -149, null], "900 K": [-204, -268, -195, null]}, "c": {"300 K": [-85, -89, -87, null], "600 K": [-200, -187, -148, null], "900 K": [-207, -268, -192, null]}}, "conductivity_over_relaxation_time_1e18_per_ohm_m_s": {"300 K": [0.68, 3.0, 17, null], "600 K": [0.53, 2.6, 16, null], "900 K": [0.97, 2.3, 16, null]}, "conductivity_over_relaxation_time_by_axis_1e18_per_ohm_m_s": {"a": {"300 K": [0.66, 2.9, 16, null], "600 K": [0.52, 2.5, 16, null], "900 K": [0.95, 2.2, 15, null]}, "c": {"300 K": [0.72, 3.2, 18, null], "600 K": [0.56, 2.7, 17, null], "900 K": [1.0, 2.4, 16, null]}}, "undoped_seebeck_coefficient_microvolt_per_K": {"300 K": -291, "600 K": -170, "900 K": -175}, "undoped_seebeck_coefficient_with_scattering_by_density_of_states_microvolt_per_K": {"300 K": -312, "600 K": -147, "900 K": -112}, "undoped_seebeck_coefficient_by_axis_microvolt_per_K": {"a": {"300 K": -289, "600 K": -169, "900 K": -174}, "c": {"300 K": -294, "600 K": -172, "900 K": -177}}, "undoped_conductivity_over_relaxation_time_1e18_per_ohm_m_s": {"300 K": 0.015, "600 K": 0.25, "900 K": 0.88}, "undoped_conductivity_over_relaxation_time_by_axis_1e18_per_ohm_m_s": {"a": {"300 K": 0.014, "600 K": 0.24, "900 K": 0.86}, "c": {"300 K": 0.015, "600 K": 0.26, "900 K": 0.93}}, "undoped_carriers_of_each_sign_per_cm3": {"300 K": 1.4e+16, "600 K": 4.1e+17, "900 K": 2.8e+18}, "fermi_level_above_the_conduction_band_bottom_eV": {"300 K": [0.12, 0.28, 0.42, null], "600 K": [0.07, 0.22, 0.39, null], "900 K": [0.04, 0.14, 0.35, null]}, "conductivity_mass_in_electron_masses": {"300 K": [0.041, 0.093, 0.17, null], "600 K": [0.06, 0.11, 0.17, null], "900 K": [0.11, 0.13, 0.18, null]}, "seebeck_mass_in_electron_masses": {"300 K": [0.03, 0.14, 0.65, null], "600 K": [0.058, 0.2, 0.65, null], "900 K": [0.21, 0.31, 0.66, null]}, "highest_power_factor_over_relaxation_time_1e10_W_per_m_K2_s": {"300 K": 14, "600 K": 42, "900 K": 74}, "doping_at_that_power_factor_per_cm3": {"300 K": 2e+20, "600 K": 2e+20, "900 K": 3e+20}, "seebeck_coefficient_at_that_power_factor_microvolt_per_K": {"300 K": -70, "600 K": -109, "900 K": -130}, "with_a_coefficient_of_at_least_100_microvolt_per_K": {"highest_power_factor_over_relaxation_time_1e10_W_per_m_K2_s": {"300 K": 8.0}, "doping_at_that_power_factor_per_cm3": {"300 K": 4e+19}, "seebeck_coefficient_at_that_power_factor_microvolt_per_K": {"300 K": -100}}, "gap_of_these_bands_eV": 0.21}, "ground_state": {"method": "r²SCAN+rVV10", "program": "dft", "energy_above_hull_meV_per_atom": 41, "magnetic_order": "none"}, "notes_on_the_results": {"notes": ["The undoped crystal's own electrons and holes change the coefficient by 10 μV/K or more up to 10¹⁸ per cm³ at 600 K and up to 10¹⁹ at 900 K, and the second set's often at heavier doping and lower temperature too. Those values hang on the gap, and on giving electrons and holes the same relaxation time. r²SCAN usually makes a gap too narrow. HSE06 gives these bands a gap of 0.56 eV.", "The bands have a gap of 0.21 eV, against a gap of 0.38 eV without spin–orbit coupling.", "Within 0.3 eV of their bottom, the conduction bands have minima at Γ (one valley).", "A null Seebeck coefficient at one doping is where the Fermi level would lie over 0.5 eV beyond the gap, which wasn't calculated.", "The highest power factor is sought among the dopings of 10¹⁷ to 10²¹ per cm³ that give the coefficient the carriers' own sign, and leave the Fermi level within 0.5 eV of the gap. At 900 K it is still rising at one of those limits. At 300 K its coefficient is under 100 μV/K in size, so the carriers' own conduction of heat would leave a poor thermoelectric.", "The remaining notes are on the crystal's structure and ground state.", "In r²SCAN+rVV10, a gap as narrow as this crystal's is often half the real one, or less."]}, "run_times": {"this_property": ["r²SCAN single point, 2 runs (8 atoms): 5 s (36 k-points) and 19 s (144 k-points) on 4 vCPUs.", "r²SCAN single point with band energies, 3 runs (8 atoms, 5×5×5 k-mesh): from 12 s (bands at 10 k-points) to 22 s (bands at 61 k-points) on 4 vCPUs, summing to 47 s.", "r²SCAN+SOC single point with band energies, 4 runs (8 atoms, 75 k-points): from 18 s (bands at 22 k-points) to 30 s (bands at 74 k-points) on 16 vCPUs (AMD EPYC), summing to 95 s.", "BoltzTraP2, band interpolation and Boltzmann transport (8 atoms, 14 bands, 148 irreducible k-points): 8 s on 4 vCPUs (AMD EPYC).", "BoltzTraP2, band interpolation and search for valleys (8 atoms, 14 bands, 148 irreducible k-points): 6 s on 4 vCPUs (AMD EPYC).", "Together these used 31 vCPU-minutes."]}}